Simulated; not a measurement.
{"formula": "SrFe2Al9", "space_group": "P6/mmm", "property": "magnetic ground state among collinear orders", "method": {"name": "r²SCAN", "program": "dft", "known_error": "On metals of V to Ni other than oxides and halides in our tests, it told rightly whether a magnet has a net moment or is an antiferromagnet in 82 of 96, made strong magnets' net moments 14% too large on average, and gave moments to 13 of 22 that have no magnetic order. Its competing phases and elements may have used one too. Put on one zero, their energies agreed within 0.13 meV per atom in nine of ten, but about one magnetic run in fifty ended in another state."}, "notes": ["The moments are spins alone, and a site's is that within a sphere whose radius is about 0.4 of its atom's shortest bond.", "Plain r²SCAN's moments in the antiferromagnetic metals that we tested were about right where the measured ones are large, but 1 to 2 μB too high where those are about 2 μB or less. Plain r²SCAN also gives moments, small or large, to many metals that have no magnetic order."], "caution": "Some of these results are doubtful; see the notes after them.", "values": {"magnetic_order": "antiferromagnetic", "kind_of_order_is_decided_in_this_method": true, "net_moment_μB_per_formula_unit": 0.0, "site_moments_μB": {"Sr": [0.04, -0.04], "Fe": [1.11, -1.11]}, "list_of_orders": [{"order": "the ground state's order (spins opposed in all of the Fe–Fe pairs at 3.89 Å and none at 4.57 Å)", "energy_meV_per_magnetic_atom": -31}, {"order": "parallel spins (0.6 μB on Fe)", "energy_meV_per_magnetic_atom": 0}, {"order": "no moments", "energy_meV_per_magnetic_atom": 3.0}, {"order": "spins opposed in none of the Fe–Fe pairs at 3.89 Å and all at 4.57 Å", "energy_meV_per_magnetic_atom": 12.8}]}, "structure": {"cell": {"a": 7.952, "c": 3.877}, "sites": [["Sr", "1a", 0, 0, 0], ["Fe", "2c", "1/3", "2/3", 0], ["Al", "3f", 0.5, 0, 0], ["Al", "6m", 0.2152, 0.4304, 0.5]], "relaxed_in": "r²SCAN", "starting_structure": "a calculated one, made by putting other elements into a structure from the Materials Project or the Crystallography Open Database and relaxing it with the learned potential PET-OMat"}, "ground_state": {"method": "r²SCAN", "program": "dft", "energy_above_hull_meV_per_atom": 0}, "notes_on_the_results": {"notes": ["By their coarse meshes of k-points, the list's energies can be several meV off.", "Spins are opposed in all of the Fe–Fe pairs at 3.88 Å and in none at 4.59 Å. The spins form alternating (001) layers, 3.9 Å apart.", "This is the lowest state found from 15 collinear starts. The list's distances and energies, per Fe, are from rougher runs with fewer k-points, on the structure relaxed from parallel spins. With the two compared states relaxed and with the full k-points, this state lies 37 meV per Fe below parallel spins. The list leaves out further states, from +19.0 up."]}}